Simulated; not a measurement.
{"formula": "CuAgAu2", "space_group": "P4/mmm", "property": "Bader charges", "method": {"name": "r²SCAN, with Bader's analysis of the density", "program": "our DFT code", "known_error": "In our tests on over 100 crystals, our DFT code's and VASP's mean charges of an element differed by 0.01 e in the median, and by about 0.3 e at most, in perchlorates, where our DFT code's match a calculation with all the electrons."}, "notes": ["A Bader charge is not an oxidation state: in a salt it's usually smaller, and in an alloy it also counts how the atoms share the space.", "Our own script averages the atoms' charges, and gives any maximum of the density on a bond between two like atoms of a non-metal or metalloid to those atoms.", "Electrons between the atoms, as in an electride, count as an atom's unless the density has a maximum there.", "The values leave out spin–orbit coupling."], "values": {"mean_charges_e": {"Cu": 0.38, "Ag": 0.21, "Au": -0.29}, "mean_basin_volumes_Å3": {"Cu": 10.9, "Ag": 15.9, "Au": 18.5}}, "structure": {"cell": {"a": 2.892, "c": 7.627}, "sites": [["Cu", "1a", 0, 0, 0], ["Ag", "1b", 0, 0, 0.5], ["Au", "2h", 0.5, 0.5, 0.2261]], "relaxed_in": "r²SCAN", "starting_structure": "a calculated one from the Alexandria database"}, "ground_state": {"method": "r²SCAN", "program": "our DFT code", "energy_above_hull_meV_per_atom": 0, "magnetic_order": "none"}, "run_times": {"this_property": ["Our DFT code, r²SCAN single point with Bader charges (4 atoms, 3,072 k-points): 26 s on 4 vCPUs (AMD EPYC)."]}}